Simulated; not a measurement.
{"formula": "Hf2RhCu", "space_group": "P4/mmm", "property": "electric field gradients and quadrupole couplings", "method": {"name": "r²SCAN", "program": "dft", "known_error": "In our tests on 74 crystals, 83 quadrupole couplings of various elements lay typically 10% from the measured ones, and within 25% four times in five, though small ones can be far off."}, "notes": ["The gradients are for atoms at rest. Vzz is the tensor's principal value of largest size. A coupling is the size of eQVzz/h, for the isotope's tabulated quadrupole moment Q (Stone, IAEA, INDC(NDS)-0833, 2021).", "Spin–orbit coupling is left out, which can move the gradients at and beside Hf. In our tests it moved some heavy elements' by next to nothing, and Bi's in Bi₂Se₃ by over half."], "caution": "Some of these results are doubtful; see the notes after them.", "structure": {"cell": {"a": 4.591, "c": 3.226}, "sites": [["Hf", "2e", 0, 0.5, 0.5], ["Rh", "1a", 0, 0, 0], ["Cu", "1c", 0.5, 0.5, 0]], "relaxed_in": "r²SCAN", "starting_structure": "a calculated one from the Alexandria database"}, "values": {"sites": {"Hf": {"Vzz_1e21_V_per_m2": 8.46, "asymmetry": 0.8, "isotope": "177Hf", "quadrupole_coupling_size_MHz": 689, "highest_NQR_line_MHz": 138}, "Rh": {"Vzz_1e21_V_per_m2": 3.97, "asymmetry": 0.0}, "Cu": {"Vzz_1e21_V_per_m2": -2.36, "asymmetry": 0.0, "Vzz_axis": "along c", "isotope": "63Cu", "quadrupole_coupling_size_MHz": 12.6, "highest_NQR_line_MHz": 6.29}}}, "ground_state": {"method": "r²SCAN", "program": "dft", "energy_above_hull_meV_per_atom": 61, "magnetic_order": "none"}, "notes_on_the_results": {"notes": ["By Löwdin's projections, Cu's d orbitals hold 9.65 electrons, and dxy + dx²−y² − (dxz + dyz)/2 − dz² is −0.01, with z along the axis of Vzz. These counts move charge from anions to cations, so they compare only between sites with like neighbours, and to about 0.03 electron. A positive imbalance makes Vzz more positive, but uneven p orbitals, which aren't counted, often outweigh it.", "At Hf and Rh, a coarser mesh of k-points may change the gradient by up to a quarter, or by 0.04 × 10²¹ V/m² where it is small."]}, "run_times": {"this_property": ["r²SCAN single point with electric field gradients (4 atoms, 14,450 k-points): 19 s on 16 vCPUs (AMD EPYC).", "r²SCAN single point with electric field gradients (4 atoms, 5,508 k-points): 42 s on 4 vCPUs (AMD EPYC).", "r²SCAN single point (4 atoms, 3,000 k-points): 34 s on 4 vCPUs (AMD EPYC).", "Together these used 10 vCPU-minutes."]}}